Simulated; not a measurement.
{"property": "migration barrier of a dopant or an impurity", "host": "GaP", "host_structure": "zinc-blende", "guest": "N", "defect": "interstitial N", "charge": -1, "unpaired_electrons": 0, "choice_of_charge": "A rough first look in r²SCAN tried the charges +3, +1, 0 and −1, and set aside +3, for which it had no lowest form that held its carriers. This one was taken as the lowest of the rest over part of the gap. It needn't be the stable one at a given Fermi level.", "definition": "The highest point of the lowest path that was found on which the guest can travel without end in at least one direction, counted from the defect's lowest form (a form is a relaxed local minimum), at a fixed charge and spin. As for diffusion in equilibrium, the path needn't pass through that form, though a guest that starts there has to get out of it first. The guest may take a host atom's site while that atom stays beside it (within 3.3 Å for the lowest form, unless the path has a lower one, and about 4.7 Å on the way, or 0.3 Å more in the larger cell). It leaves out the energy to form the defect, and any trapping at others.", "method": "Plane-wave PAW DFT in our DFT code, on the host's r²SCAN lattice, with the supercell fixed and all atoms free. Forms were relaxed from many starts and joined by climbing-image elastic bands, in r²SCAN at 420 eV, in 64 sites with 2×2×2 k-points. The search then went on from its low forms and hops in 216 sites with one mean-value k-point. In all it took 84 relaxations and 74 bands in r²SCAN. r²SCAN's barrier is from single points on the deciding structures, at 520 eV with 2×2×2 k-points. HSE06's adds to each of those the change from r²SCAN to HSE06 in the 64-site cell, where both relaxed the forms and the bands. HSE06 had no search of its own. The barrier has no spin polarisation. Single points at 420 eV, with the searches' k-points, then tested the lowest form and the highest saddle against r²SCAN's triplet and, if that lay under 2.5 eV above, against a start with opposite spins. Warnings about magnetism can come from those. A charged cell has a uniform background, and no correction, which would nearly cancel in a barrier. There is no zero-point, thermal, spin–orbit or added dispersion term.", "known_errors": "Against measured barriers of interstitials, r²SCAN missed 13 in covalent semiconductors, mostly silicon, by 0.11 eV on average (at worst 0.75 too low); 5 of H, Li and He in TiO₂, SnO₂ and In₂O₃ by 0.42 eV on average (at worst 1.15 too low); and 10 loosely measured ones, most in nitrides, by 0.43 eV on average (at worst 1.15 too low). HSE06 did about as well. None was of a halogen or in HfO₂, ZrO₂ or Al₂O₃, and a measured barrier can include trapping or be along a harder direction. The search can miss a lower form or path. A second one, with other random starts and twice the effort, moved 3 of 97 barriers by over 0.1 eV. VASP, on the same structures, came within 0.02 eV of 18 r²SCAN barriers of closed-shell defects in hosts with a gap, on average, and 0.11 at worst.", "migration_barrier_eV": {"r2SCAN": 1.92, "HSE06": 2.06}, "r2SCAN_barrier_is_for_travel": "in all three dimensions", "directions": {"about": "These are r²SCAN's as relaxed, and those by extent count from form A. Directions and planes are in the conventional cell, and stand for their equivalents, which together may span more dimensions than one path does. All but the lowest had a lighter search, and so are upper bounds.", "r2SCAN_barriers_by_extent_of_travel_eV": {"in all three dimensions": 1.84}}, "path": {"about": "Structures and energies here are r²SCAN's as relaxed, before the final single points, and energies count from form A. A letter stands for all of a form's copies by symmetry, and a hop may be taken either way. Up to five of the lowest forms are listed, with those on the path. Other atoms than those named may lie well off their sites.", "forms": {"A": {"r2SCAN_energy_eV": 0.0, "is": "N between the sites. Nearest to the guest are 1 P at 1.67 Å and 2 Ga at 1.85 to 1.96 Å."}, "B": {"r2SCAN_energy_eV": 0.15, "is": "N between the sites. Nearest to the guest are 1 P at 1.61 Å and 1 Ga at 1.81 Å."}, "C": {"r2SCAN_energy_eV": 1.39, "is": "N between the sites. Nearest to the guest are 2 P at 1.69 to 1.72 Å and 1 Ga at 1.94 Å."}, "D": {"r2SCAN_energy_eV": 1.76, "is": "N between the sites, with a displaced P atom 1.7 Å from it. Nearest to the guest are 1 P at 1.68 Å and 2 Ga at 1.90 to 1.94 Å."}}, "hops": [{"hop": 1, "between": ["A", "A"], "largest_moves": "N by 2.6 Å", "r2SCAN_energies_along_it_eV": [0.0, 0.06, 0.16, 1.84, 0.27, 0.1, 0.09, 0.02], "is_the_highest": true}, {"hop": 2, "between": ["A", "A"], "largest_moves": "P by 0.8 Å", "r2SCAN_energies_along_it_eV": [0.03, 0.21, 0.12, 0.03, 0.02]}], "a_sequence_of_hops_that_repeats": [1, 2], "at_the_highest_saddle": "Nearest to the guest are 1 Ga at 1.80 Å and 2 P at 1.92 to 1.93 Å."}, "r2SCAN_as_relaxed_by_sites_in_the_supercell_eV": {"64": 1.94, "216": 1.84, "64, for the larger cell's form and saddle": 1.94}, "structures": {"about": "The cells are the host's r²SCAN ones. The atoms are those within 4.5 Å of the guest, in Å from it, as r²SCAN relaxed them. The saddle needn't lie beside the lowest form.", "space_group": "F-43m (216)", "conventional_cell_ang": [[5.451, 0.0, 0.0], [0.0, 5.451, 0.0], [0.0, 0.0, 5.451]], "supercell_ang": [[0.0, -16.353, 0.0], [-16.353, 0.0, 0.0], [0.0, 0.0, -16.353]], "lowest_form": ["N 0.00 0.00 0.00", "P 0.40 1.58 -0.38", "Ga -1.25 -0.51 1.26", "Ga 1.36 -0.43 -1.35", "P -2.71 -1.73 -0.10", "P 0.11 -1.73 2.72", "Ga -1.28 2.64 -1.49", "Ga 1.50 2.64 1.30", "P 0.08 -1.68 -2.86", "P 2.87 -1.68 -0.06", "Ga -1.28 -3.01 -1.47", "Ga 1.48 -3.01 1.30", "P -2.53 1.07 2.55", "P -2.59 1.12 -2.78", "P 2.79 1.12 2.61", "P 2.80 1.01 -2.79", "Ga -3.97 -0.26 -1.44", "Ga 1.46 -0.26 3.98", "P 0.10 -4.35 -0.09", "Ga -1.25 -0.25 -4.16", "Ga 4.18 -0.25 1.27"], "highest_saddle": ["N 0.00 0.00 0.00", "Ga 0.01 0.00 1.80", "P 1.35 1.35 -0.22", "P -1.35 -1.35 -0.22", "Ga 0.05 2.75 -1.50", "Ga 2.75 0.04 -1.49", "Ga -2.75 -0.05 -1.50", "Ga -0.04 -2.76 -1.49", "P -1.36 1.36 -2.81", "P 1.37 -1.37 -2.81", "P -1.44 1.44 2.82", "P 1.44 -1.45 2.82", "Ga 2.69 2.69 1.18", "Ga -2.69 -2.69 1.18", "Ga -2.70 2.70 1.25", "Ga 2.70 -2.70 1.25", "Ga 0.00 0.00 -4.16", "P -1.34 4.07 -0.10", "P -4.07 1.34 -0.10", "P 4.08 -1.34 -0.10", "P 1.34 -4.08 -0.10"]}, "warnings_in_any_run_including_those_set_aside": {"cutoff_below_recommended": "The cutoff of 420 eV is below the recommended 500 eV.", "lost_moment": "An atom or the cell lost its initial magnetic moment.", "barrier_in_doubt": "The path is highest at an end point, so it has no barrier, to the accuracy of force_tolerance.", "neb_end_point": "The last end point has a residual force of 0.0814 eV/Å, so the barrier from this end point is underestimated."}, "run_times": ["a first look at one charge, with several r²SCAN relaxations side by side, in our DFT code (65 atoms): 743 s on 16 vCPUs (AMD EPYC).", "a stretch of the search, which is many r²SCAN relaxations and elastic bands, in our DFT code, 6 runs (65 to 217 atoms): 406 to 6,601 s each on 16 vCPUs (AMD EPYC).", "r²SCAN single point, in our DFT code, 2 runs (65 atoms): 46 to 51 s each on 16 vCPUs (AMD EPYC).", "r²SCAN single point, at the higher cutoff and on the finer mesh, in our DFT code, 4 runs (217 atoms): 296 to 346 s each on 16 vCPUs (AMD EPYC).", "relaxations in r²SCAN and then in HSE06, in our DFT code, 2 runs (65 atoms): 192 to 385 s each on 16 vCPUs (AMD EPYC).", "elastic bands in r²SCAN and then in HSE06, with their ends' relaxations, in our DFT code, 2 runs (65 atoms): 1,273 to 1,556 s each on 16 vCPUs (AMD EPYC).", "HSE06 single point, in our DFT code (65 atoms): 140 s on 16 vCPUs (AMD EPYC).", "r²SCAN single points that test a closed shell against spin-polarised states, in our DFT code (217 atoms): 789 s on 16 vCPUs (AMD EPYC).", "r²SCAN and HSE06 single points that test a closed shell against spin-polarised states, in our DFT code, 2 runs (65 atoms): 931 to 1,187 s each on 16 vCPUs (AMD EPYC)."]}